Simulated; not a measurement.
{"formula": "MnSi", "space_group": "P2_13", "property": "relaxed structure and ground state", "method": {"name": "vdW-DF-cx", "program": "VASP 6.6.1", "in_general": "The crystal is relaxed with density functional theory in VASP, a plane-wave PAW code, using vdW-DF-cx, a nonlocal van der Waals functional, with spin. DFT starts from a learned potential's guess (PET-MAD or PET-OMat) where that lies near the starting structure, and from the starting structure too where the guess goes far. A few collinear magnetic orders are tried wherever a moment survives, and the relaxation keeps the starting symmetry unless such an order lowers it. All this is at 0 K, for perfectly ordered crystals, without zero-point energy, spin–orbit coupling or a Hubbard U. VASP gives the energies, forces and stresses, and our own optimiser moves the atoms and the cell, with the stress corrected for the finite cutoff.", "caveats": ["This functional's exchange is a GGA's, which makes a magnetic insulator's gap far too narrow, or closes it. In our test rev-vdW-DF2 gave NiCl₂ 1.0 eV, where HSE06 gave 4.2."]}, "notes": ["This functional's exchange is a GGA's, which makes a magnetic insulator's gap far too narrow, or closes it. In our test rev-vdW-DF2 gave NiCl₂ 1.0 eV, where HSE06 gave 4.2."], "structure": {"cell": {"a": 4.488}, "sites": [["Mn", "4a", 0.1131, 0.1131, 0.1131], ["Si", "4a", 0.4048, 0.4048, 0.4048]], "relaxed_in": "vdW-DF-cx", "starting_structure": "a measured one from the Crystallography Open Database", "before_relaxation": {"space_group": "P2_13", "cell": {"a": 4.556}, "sites": [["Mn", "4a", 0.1119, 0.1119, 0.1119], ["Si", "4a", 0.4038, 0.4038, 0.4038]]}}, "values": {"volume_Å3_per_atom": 11.3, "density_g_per_cm3": 6.1, "formation_energy_eV_per_atom": -0.512, "band_gap_eV": 0.0, "magnetic_order": "ferromagnetic", "net_spin_moment_μB_per_formula_unit": 0.94, "largest_atomic_spin_moment_μB": 0.94}, "measured": ["Measured at an unlisted temperature: a = 4.556 Å (Jørgensen and Rasmussen, Powder Diffraction, 1991; COD 9013972). The relaxed volume is 4.4% smaller. In the measured cell, the relaxed fractional coordinates put every atom within 0.01 Å of its measured place."], "notes_on_the_results": {"notes": ["Relaxed MnSi: space group P2_13, 8 atoms in the primitive cell, 11.30 Å³ per atom, 6.10 g/cm³", "Neighbours: Mn has 7 Si (1 at 2.27, 3 at 2.36 and 3 at 2.51 Å) and 6 Mn at 2.75 Å. Si has 7 Mn (1 at 2.27, 3 at 2.36 and 3 at 2.51 Å). The shortest Si–Si distance is 2.77 Å.", "Formation energy: −0.512 eV per atom, from antiferromagnetic fcc Mn (space group Fm-3m, not its usual form) and Si (space group Fd-3m).", "Magnetism: ferromagnetic, with a net moment of 0.94 μB per formula unit (μ₀M = 0.485 T). The moments within atomic spheres, whose radii are about 0.4 of each atom's shortest bond and so grow with it, are Mn 0.94, Si −0.03 μB.", "This is the lowest state found from 14 collinear starts. On the structure relaxed from parallel spins, rougher runs with fewer k-points give the states these energies in meV per Mn, by the share of Mn–Mn pairs that are opposed: parallel, 0; 1/3 at 2.75 Å, 2/3 at 4.08 Å and 2/3 at 4.31 Å, +25; 1/3 at 2.75 Å, 1/3 at 4.08 Å and 2/3 at 4.31 Å (0.4 to 1.0 μB on Mn), +27; 1/3 at 2.75 Å, 2/3 at 4.08 Å and 1/3 at 4.31 Å (0.5 to 0.9 μB on Mn), +29. With each relaxed and with the full k-points, the best other state lies 22 meV per Mn higher. The list leaves out further states, from +29 up.", "Band gap (vdW-DF-cx): none, so it is a metal. The density of states at the Fermi level, averaged over about 0.1 eV, is 0.66 per eV per atom. Its spin polarisation is 41%, in favour of the minority spin. It is on the verge of being a half-metal, and isn't counted as one: the majority spin has a gap of 0.24 eV, with the Fermi level within 0.05 eV of its lower edge."]}, "run_times": {"this_calculation": ["VASP, vdW-DF-cx single point, 11 runs (8 atoms): from 17 s (250 k-points, light settings) to 3.9 min (864 k-points, spin-polarised) on 16 vCPUs, summing to 15 min.", "VASP, vdW-DF-cx single point, 11 runs (16 atoms, spin-polarised): from 1.9 min (5×5×5 k-mesh, light settings) to 4.2 min (432 k-points) on 32 vCPUs, summing to 35 min.", "The learned potential PET-OMat, finite-difference Hessian to precondition DFT's relaxation, 4 runs: from 10 s to 13 s (both of those: 8 atoms) on 4 vCPUs (Intel Xeon), summing to 47 s.", "VASP, vdW-DF-cx relaxation, 2 runs (8 atoms, 250 k-points, spin-polarised): 1.9 min (3 steps) and 6.7 min (5 steps) on 16 vCPUs (Intel Xeon).", "VASP, vdW-DF-cx relaxation, 2 runs (16 atoms, spin-polarised, 3 steps): 7.8 min (5×5×5 k-mesh) and 14 min (128 k-points) on 32 vCPUs (AMD EPYC).", "VASP, vdW-DF-cx single point with band energies (8 atoms, 864 k-points, bands at 141 k-points, spin-polarised): 2.4 min on 16 vCPUs (AMD EPYC).", "Together these used 37 vCPU-hours."]}}